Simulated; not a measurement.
{"formula": "CsLiHgTe2", "space_group": "I-4m2", "property": "self-trapping of a carrier as a small polaron", "of": {"carrier": "hole"}, "method": {"name": "r²SCAN+rVV10 supercell at one k-point, searched from several distortions in PBEsol, with the carrier's self-interaction avoided by taking its energy from an orbital of the distorted, neutral cell and its forces from a run with a twentieth of it, and corrected for the cell's size", "program": "VASP 6.6.1, with our DFT code for the permittivities, and pydefect 0.10.1 for the correction", "known_error": "In 34 cases in oxides and halides, of which only three were free holes, it agreed with measurement on whether a carrier traps itself."}, "notes": ["A starting distortion around a single atom was calculated for Te, and for no other element.", "The values leave out spin–orbit coupling.", "The remaining notes are on the crystal's structure and ground state.", "Without spin–orbit coupling, a narrow gap in r²SCAN+rVV10 of a compound of Sb, Te, Hg or Tl can be too wide as well as too narrow.", "With spin–orbit coupling a gap in r²SCAN+rVV10 is usually too narrow, so it needn't be nearer the real one than the gap without."], "caution": "The crystal's structure or ground state is in some doubt; see the notes after the results.", "values": {"trapping_energy_eV": 0.0}, "structure": {"cell": {"a": 4.621, "c": 15.528}, "sites": [["Cs", "2a", 0, 0, 0], ["Li", "2c", 0, 0.5, 0.25], ["Hg", "2d", 0, 0.5, 0.75], ["Te", "4e", 0, 0, 0.3593]], "relaxed_in": "r²SCAN+rVV10", "starting_structure": "a guess, made by putting other elements into another crystal's structure, and relaxing or resizing it with learned potentials"}, "ground_state": {"method": "r²SCAN+rVV10", "program": "our DFT code", "energy_above_hull_meV_per_atom": 0, "magnetic_order": "none"}, "notes_on_the_results": {"notes": ["The supercell has 50 atoms, and its images lie 10.7 Å apart. In that cell, at one mean-value k-point, away from Γ, VASP relaxed four starting distortions with PBEsol, and then with r²SCAN+rVV10 the lowest that stayed localised and the likeliest that didn't. In r²SCAN+rVV10, at that k-point, the undistorted cell's highest filled orbital is 83% on Te and 13% on Hg, counting only what lies within spheres about the atoms.", "No self-trapped hole was found. Held on a pair of Te that were 4.62 Å apart, it costs 0.25 eV more than a free hole at the valence-band top, and is on the verge of spreading out. So the trapping energy is given as 0. A large polaron, wider than the cell, isn't ruled out.", "The remaining notes are on the crystal's structure and ground state.", "Learned potentials relaxed some other structures of this formula and put them higher, and DFT didn't calculate them, so one may still be lower."]}, "run_times": {"this_property": ["Our DFT code, r²SCAN single point, 2 runs (5 atoms): 5 s (75 k-points) and 7 s (243 k-points) on 4 vCPUs (Intel Xeon).", "Our DFT code, r²SCAN single point with band energies, 2 runs (5 atoms, 75 k-points): 9 s (bands at 3 k-points) and 16 s (bands at 54 k-points) on 4 vCPUs (Intel Xeon).", "Our DFT code, r²SCAN DFPT Γ-point phonons, permittivity and Born charges with their ground state (5 atoms, 147 k-points, 588-point k-mesh for the density and further k-points of its own for the field's response): 61 s on 16 vCPUs (Intel Xeon).", "pydefect, finite-size charge corrections, 3 runs: 4 s each on 4 vCPUs (AMD EPYC), summing to 12 s."]}}